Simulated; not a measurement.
{"formula": "BaTa2O6", "space_group": "P-31m", "property": "vacancy", "of": {"defect": "O vacancy", "charge": 0}, "method": {"name": "r²SCAN supercell, relaxed in a fixed cell", "program": "dft", "known_error": "In 25 pure metals the vacancy's energy was 0.3 eV from the measured one on average and up to 1.1 eV off, and O's in twelve oxides 0.8 eV and up to 1.9; no alloy or metallic compound was checked, and of magnetic compounds only two oxides, whose O vacancies were 0.3 and 0.9 eV too high."}, "notes": ["It is in a supercell of 72 atoms that repeats every 10.7 Å.", "In the compound the chemical potential of O is at most its element's, and wherever it is lower, the vacancy costs less by as much.", "Only the neutral defect was calculated, though in a crystal with a gap a charged one may cost less.", "The values leave out spin–orbit coupling.", "The remaining notes are on the crystal's structure and ground state.", "In a wide-gap oxide of Ti, V, Nb, Ta, Mo or W, the gap in r²SCAN is typically 0 to 15% below the measured edge of absorption, by our tests."], "values": {"formation_energy_with_its_atom_put_in_its_element_eV": 6.2, "the_same_with_no_atom_moved_eV": 6.44, "element_as": "O₂ molecules", "change_of_net_moment_muB": 0.0}, "structure": {"cell": {"a": 5.351, "c": 5.679}, "sites": [["Ba", "1a", 0, 0, 0], ["Ta", "2d", "1/3", "2/3", 0.5], ["O", "6k", 0.3953, 0, 0.303]], "relaxed_in": "r²SCAN", "starting_structure": "a calculated one from the Alexandria database"}, "ground_state": {"method": "r²SCAN", "program": "dft", "energy_above_hull_meV_per_atom": 17, "magnetic_order": "none"}, "notes_on_the_results": {"notes": ["Relaxing moves the nearest atoms: 2 Ta by under 0.01 Å.", "The crystal's gap in r²SCAN is 4.86 eV, and the vacancy leaves 2.0 electrons in it, about 2.7 eV above the valence band, and 2.0 empty states in it, about 4.4 eV above the valence band.", "A learned potential (PET-OMat) gave DFT its first guess, and found no other low minimum by pushing the atoms around this vacancy.", "The remaining notes are on the crystal's structure and ground state.", "The crystal lies 17 meV per atom above another structure of this formula, one built by analogy with a form of BaNb₂O₆, in space group Pbam."]}, "run_times": {"this_property": ["The learned potential PET-OMat, relaxations of a supercell with a vacancy (71 atoms, 1 defect position): 80 s on 16 vCPUs (AMD EPYC).", "r²SCAN relaxation in a fixed cell, 2 runs (2×2×2 k-mesh): 30 s (72 atoms, 5 steps) and 36 s (71 atoms, 8 steps) on 16 vCPUs (AMD EPYC).", "r²SCAN single point, 4 runs (71 atoms): from 15 s (2×2×2 k-mesh) to 39 s (3×3×3 k-mesh) on 16 vCPUs (AMD EPYC), summing to 2.1 min.", "r²SCAN single point (9 atoms, 6×6×6 k-mesh): 4 s on 4 vCPUs (AMD EPYC).", "Together these used 73 vCPU-minutes.", "Its runs, timed or not, include those on the perfect crystal, but not any shared ones behind its element's energy."]}}